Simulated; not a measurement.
{"formula": "CaPuTe2", "space_group": "P-3m1", "property": "band gap", "method": {"name": "HSE06, without phonons or spin–orbit coupling", "program": "dft", "known_error": "In our tests HSE06 left no gap in two magnets that are measured to have one of about 1 eV or more."}, "notes": ["The calculation keeps the crystal's symmetry, so it could miss a gap that needs orbitals or charges to order, or atoms to pair.", "The remaining notes are on the crystal's structure and ground state.", "A partly filled 5f shell has several states in r²SCAN, and a calculation can end in one that is up to 0.1 eV per atom above the lowest, with another gap and another ranking of the magnetic orders. In our tests, r²SCAN's volumes for metals with moments on plutonium ran from 6% too small to 10% too large.", "The ground state's moments on plutonium are the spins alone, without the orbital moments that spin–orbit coupling brings. The real moments on plutonium, and their order, may be quite different, and in many such metals they vanish.", "DFT can miss strong correlation in the 5f bands of plutonium, so the real states at the Fermi level may be quite different.", "r²SCAN+rVV10 can give a metal moments that are too large, or that the real one lacks, and can choose the wrong order."], "caution": "The crystal's structure or ground state is in some doubt; see the notes after the results.", "values": {"band_gap_eV": 0.0}, "structure": {"cell": {"a": 4.463, "c": 22.053}, "sites": [["Ca", "1a", 0, 0, 0], ["Ca", "2d", "1/3", "2/3", 0.1662], ["Pu", "1b", 0, 0, 0.5], ["Pu", "2d", "1/3", "2/3", 0.6653], ["Te", "2c", 0, 0, 0.2494], ["Te", "2d", "1/3", "2/3", 0.4172], ["Te", "2d", "1/3", "2/3", 0.9166]], "relaxed_in": "r²SCAN+rVV10", "starting_structure": "a calculated one from the Alexandria database"}, "ground_state": {"method": "r²SCAN+rVV10", "program": "dft", "energy_above_hull_meV_per_atom": 0, "band_gap_eV": 0.0, "band_gap_with_spin_orbit_eV": 0.0, "magnetic_order": "ferromagnetic", "kind_of_order_is_decided_in_this_method": false}, "notes_on_the_results": {"notes": ["It isn't counted as a half-metal in HSE06: the minority spin has a gap of 1.94 eV, but the Fermi level lies at or beyond its upper edge.", "The remaining notes are on the crystal's structure and ground state.", "The magnetic order is undecided, since the lowest states are too close to rank with confidence.", "Spin–orbit coupling takes the ground state's density of states at the Fermi level from 0.32 to 0.45 per eV per atom."]}, "run_times": {"this_property": ["HSE06 single point with band energies (12 atoms, 36 k-points, bands at 3 k-points, spin-polarised): 6.1 min on 16 vCPUs (Intel Xeon).", "HSE06 single point with band energies (12 atoms, 36 k-points, bands at 3 k-points, spin-polarised): 6.9 min on 32 vCPUs (Intel Xeon).", "PBEsol+U single point, 3 runs (12 atoms, 16 k-points, spin-polarised): 35 to 65 s each on 4 vCPUs (Intel Xeon), summing to 2.5 min.", "PBEsol+U search for the lowest filling of the orbitals (12 atoms, 16 k-points, spin-polarised, light settings): 20 min on 4 vCPUs (Intel Xeon).", "Together these used 6.8 vCPU-hours."]}}